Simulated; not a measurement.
{"formula": "In4As3P", "space_group": "Pmm2", "property": "point defect", "of": {"defect": "As vacancy", "site": ["As", "1c", 0.5, 0, 0.2544]}, "method": {"name": "HSE06 supercell at one k-point, with the atoms held where r²SCAN+rVV10 left them after a search in PBEsol, and corrected for its size", "program": "VASP 6.6.1, with our DFT code for the band gap and the permittivities, our DFT code for the step to the valence-band top, and pydefect 0.10.1 for the correction", "known_error": "Seven anion vacancies' levels were 0.5 eV from measured ones on average. Any check of this hybrid's levels against measurement, here or in the notes, used r²SCAN's step from the supercell's highest filled level to the valence-band top. None was repeated with the hybrid's own step, which is used here. That step is calculated in our DFT code, and is taken to be the same in VASP."}, "notes": ["Charges from +3 to −3 were calculated, in a supercell of 48 atoms whose images lie 10.4 Å apart. There, at one mean-value k-point, away from Γ, VASP relaxed 22 defect structures with PBEsol, and then, with r²SCAN+rVV10, the best at each charge that the defect held. A relaxation stops, often at its first step in the second functional, once it is predicted to gain under 4 meV more in the first or 8 meV in the second, and that gain is counted. One that runs out of steps may have up to 50 meV left. The size correction (after Kumagai and Oba) uses a static permittivity of 13.7 to 14.4 by axis, from our DFT code's perturbation theory with r²SCAN. That functional gives this crystal a direct gap of only 0.36 eV, so the permittivity is a rough one, from a coarse k-mesh that avoids the points of high symmetry. Of two sites it is on the one that is lowest at a charge of +3, by 0.10 eV in PBEsol. Its other charges were started only there, and on another site its levels may differ.", "A shallow level's depth isn't the hybrid's own, since the model takes its mass and permittivity from the study in r²SCAN."], "caution": "Some of these results are doubtful; see the notes after them.", "values": {"host_band_gap_eV": 0.64, "stable_charges": [3, 1, 0], "transition_levels": [{"charges": "+3/+1", "above_valence_band_eV": 0.18, "below_conduction_band_eV": 0.45}, {"charges": "+1/0", "above_valence_band_eV": 0.64, "below_conduction_band_eV": 0.0, "kind": "shallow donor"}]}, "structure": {"cell": {"a": 4.264, "b": 8.531, "c": 6.032}, "sites": [["In", "1a", 0, 0, 0], ["In", "1b", 0, 0.5, 0.0151], ["In", "2h", 0.5, 0.2559, 0.4998], ["As", "1c", 0.5, 0, 0.2544], ["As", "2g", 0, 0.2536, 0.7538], ["P", "1d", 0.5, 0.5, 0.2532]], "relaxed_in": "r²SCAN+rVV10", "starting_structure": "a calculated one from the Materials Project"}, "ground_state": {"method": "r²SCAN+rVV10", "program": "our DFT code", "energy_above_hull_meV_per_atom": 2, "magnetic_order": "none"}, "notes_on_the_results": {"notes": ["VASP then ran HSE06 on five of the defect's structures and on the perfect cell, with the atoms held. Those are the states that were stable in r²SCAN or might become so, and the hybrid hasn't tested any other charge. The valence-band top is the perfect cell's highest level, moved by HSE06's own step from its k-point to the true top, and the gap of 0.6 eV is HSE06's by our DFT code. The step from the perfect cell's highest filled level to the valence-band top is 0.50 eV, by two HSE06 runs in our DFT code on r²SCAN+rVV10's structures: the perfect supercell at its one k-point, and the crystal's own cell on a k-mesh. Having only one k-point shifts that level, usually downwards through the exact exchange, and counting the step from it cancels that error.", "As the Fermi level rises through the gap, the defect's charge goes from +3 to +1, then 0. (+3/+1) lies 0.18 eV above the valence-band top and 0.45 eV below the conduction-band bottom. It takes more than one electron at once (negative U), and there the charge +2 lies 0.23 eV higher. (+1/0) is shallow: no deeper state of its electron was found, and a hydrogen-like model with a calculated band mass of 0.057 free-electron masses binds it by under 0.01 eV. No negative state was found to be stable in the gap (though the crossing (+1/−1) lies only 0.02 eV inside the conduction band).", "Counting from the valence-band top, the study from r²SCAN+rVV10's energies, in the same gap, has (+3/+1) at 0.01 eV; (+1/−1) at 0.51 eV.", "At a charge of +3, its 4 nearest In (at first 2.63 Å away) move about 0.55 Å outwards. At a charge of +1, its 4 nearest In (at first 2.63 Å away) move by up to 0.4 Å outwards and 0.5 Å inwards.", "That near the valence-band top, and at so high a charge, (+3/+1) may not lie in the gap at all, given the error of the correction for the cell's size.", "With so narrow a gap in r²SCAN the bands are far from parabolic, so the band mass is rough, and so is a shallow level's depth.", "The remaining notes are on the crystal's structure and ground state.", "In r²SCAN+rVV10, a gap as narrow as this crystal's is often half the real one, or less."]}, "run_times": {"this_property": ["Our DFT code, r²SCAN single point, 2 runs (8 atoms): 10 s (54 k-points) and 20 s (180 k-points) on 4 vCPUs (AMD EPYC).", "Our DFT code, r²SCAN single point with band energies (8 atoms, 108 k-points, bands at 135 k-points): 10 s on 16 vCPUs (AMD EPYC).", "Our DFT code, r²SCAN single point with band energies, 3 runs (8 atoms, 108 k-points): from 10 s (bands at 4 k-points) to 14 s (bands at 17 k-points) on 4 vCPUs (AMD EPYC), summing to 35 s.", "Our DFT code, HSE06 single point with band energies (8 atoms, 108 k-points, bands at 3 k-points): 2.3 min on 16 vCPUs (AMD EPYC).", "Our DFT code, r²SCAN DFPT permittivity and Born charges with their ground state (8 atoms, 54 k-points): 87 s on 16 vCPUs (AMD EPYC).", "Our DFT code, r²SCAN DFPT Γ-point phonons with their ground state (8 atoms, 54 k-points): 7.7 min on 16 vCPUs (AMD EPYC).", "pydefect, finite-size charge corrections, 29 runs: 2 to 4 s each on 4 vCPUs, summing to 78 s.", "Our DFT code, HSE06 single point of the perfect supercell for the step to the valence-band top (48 atoms, 1 k-point): 24 s on 16 vCPUs (Intel Xeon).", "Our DFT code, HSE06 single point with band edges for the step to the valence-band top (8 atoms, 72 k-points): 14 s on 16 vCPUs (Intel Xeon).", "Its runs, timed or not, include those on the perfect crystal, and the semilocal search for the defect's structures."]}}